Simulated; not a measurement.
{"formula": "TiTa2Nb2B6", "space_group": "Cmmm", "property": "relaxed structure and formation energy", "method": {"name": "r²SCAN", "program": "dft", "known_error": "On alloys and other crystals with few anions or none in our tests, it missed measured formation enthalpies by 0.05 eV per atom and volumes by 1.5% on average. Its competing phases and elements may have used any of our builds. Put on one zero, their energies agreed within 0.13 meV per atom in nine of ten, but about one magnetic run in fifty ended in another state."}, "notes": ["A learned potential took the relaxation's first steps, and DFT finished it. No distortion of lower symmetry was looked for, except any that an order of spins or orbitals brings, so the crystal may be unstable against one.", "The values with spin–orbit coupling rest on a further run, with no atom moved. All the others leave it out.", "The hull is built from a list of measured and predicted phases of these elements, in the same method. Most of those were relaxed by a learned potential and then loosely by DFT, which in a few left the potential's cell as it was.", "In our tests the cohesive energies of 22 transition metals missed by 0.4 eV per atom on average, and a compound carries its elements' errors in proportion.", "The states at the Fermi level are averaged over about 0.1 eV.", "A label such as B1 counts that element's sites, in the structure's order.", "The formation energy is relative to ω-Ti (lower in r²SCAN than its usual form), bcc Ta, bcc Nb and α-rhombohedral B.", "Our list of phases has no other structure of this formula, so none was compared."], "values": {"formation_energy_eV_per_atom": -0.922, "energy_above_hull_meV_per_atom": 14, "cohesive_energy_eV_per_atom": 7.34, "band_gap_eV": 0.0, "states_at_fermi_level_per_eV_per_atom": 0.18, "unenhanced_sommerfeld_coefficient_mJ_per_K2_per_mol_of_atoms": 0.43, "density_g_per_cm3": 9.43, "volume_Å3_per_atom": 10.57, "magnetic_order": "none", "formation_energy_with_spin_orbit_eV_per_atom": -0.923, "band_gap_with_spin_orbit_eV": 0.0, "states_at_fermi_level_with_spin_orbit_per_eV_per_atom": 0.18, "dimensions_of_bonding": 3, "is_polar": false, "nearest_neighbours_Å": {"B–B": 1.74, "Nb–B": 2.36, "Ta–B": 2.39, "Ti–B": 2.43}, "neighbours": {"Ti": "12 B (8 at 2.43 and 4 at 2.44 Å), 4 Nb at 3.01 Å and 4 Ti (2 at 3.13 and 2 at 3.28 Å)", "Ta": "7 B (4 at 2.39, 2 at 2.43 and 1 at 2.58 Å), 4 Nb at 2.91 Å and 6 Ta (2 at 2.98, 2 at 3.13 and 2 at 3.28 Å)", "Nb": "7 B (2 at 2.36, 4 at 2.39 and 1 at 2.58 Å), 4 Ta at 2.91 Å, 2 Ti at 3.01 Å and 4 Nb (2 at 3.13 and 2 at 3.28 Å)", "B1": "2 B at 1.87 Å (113° apart), 6 Ta (4 at 2.39 and 2 at 2.43 Å) and 1 Nb at 2.58 Å", "B2": "2 B at 1.83 Å (118° apart), 4 Nb at 2.39 Å, 2 Ti at 2.44 Å and 1 Ta at 2.58 Å", "B3": "3 B (1 at 1.74 and 2 at 1.83 Å), 2 Nb at 2.36 Å and 4 Ti at 2.43 Å"}, "lowest_mixture_of_other_formulas": [{"formula": "TaNbB2", "space_group": "Amm2", "share_of_atoms": 0.727, "formation_energy_eV_per_atom": -0.87, "structure_is_from": "OQMD"}, {"formula": "TiB2", "space_group": "P6/mmm", "share_of_atoms": 0.273, "formation_energy_eV_per_atom": -1.115, "structure_is_from": "the Materials Project"}], "energy_above_that_mixture_meV_per_atom": 14}, "structure": {"cell": {"a": 3.128, "b": 22.664, "c": 3.281}, "sites": [["Ti", "2a", 0, 0, 0], ["Ta", "4j", 0, 0.1939, 0.5], ["Nb", "4i", 0, 0.3866, 0], ["B", "4i", 0, 0.2727, 0], ["B", "4j", 0, 0.08, 0.5], ["B", "4j", 0, 0.4616, 0.5]], "relaxed_in": "r²SCAN", "before_relaxation": {"source": "a calculated one from the Open Quantum Materials Database", "space_group": "Cmmm", "cell": {"a": 3.135, "b": 22.755, "c": 3.293}, "sites": [["Ti", "2a", 0, 0, 0], ["Ta", "4j", 0, 0.1938, 0.5], ["Nb", "4i", 0, 0.3867, 0], ["B", "4i", 0, 0.2726, 0], ["B", "4j", 0, 0.0797, 0.5], ["B", "4j", 0, 0.4616, 0.5]]}}, "notes_on_the_results": {"notes": ["No lower state came from starting with parallel or opposed spins."]}, "run_times": {"relaxation_and_ground_state": ["The learned potential PET-MAD, first guess at the structure, which DFT may not use (11 atoms): 18 s on 4 vCPUs (Intel Xeon).", "r²SCAN single point, 3 runs (11 atoms): from 6 s (432 k-points, light settings) to 7 s (100 k-points, spin-polarised) on 4 vCPUs (AMD EPYC), summing to 19 s.", "r²SCAN single point, 8 runs: from 5 s (11 atoms, 432 k-points, spin-polarised, light settings) to 23 s (22 atoms, 240 k-points, spin-polarised, light settings) on 16 vCPUs, summing to 99 s.", "r²SCAN relaxation, 2 runs (11 atoms): 5 s (495 k-points, 6 steps) and 7 s (960 k-points, 4 steps) on 16 vCPUs (AMD EPYC).", "r²SCAN single point with band energies (11 atoms, 560 k-points, bands at 429 k-points): 6 s on 16 vCPUs (AMD EPYC).", "r²SCAN single point with density of states (11 atoms, 243 k-points, 1,944-point k-mesh for the density of states): 9 s on 16 vCPUs (Intel Xeon).", "r²SCAN+SOC single point with density of states (11 atoms, 243 k-points, 1,944-point k-mesh for the density of states): 26 s on 16 vCPUs (Intel Xeon).", "Together these used 43 vCPU-minutes."]}}